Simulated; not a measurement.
{"formula": "Ta4MoSe10", "space_group": "Cm", "property": "magnetic moments under pressure", "method": {"name": "r²SCAN+rVV10, from cells of slightly less and more volume with the shape and atoms relaxed, at 0 K", "program": "dft", "known_error": "In our tests of r²SCAN on three strongly magnetic metals, the net moment's fall with pressure was within 12% of the measured one in two of them, but three times too small in YFe₂, and in 29 crystals whose d ln m/d ln V was 1 or more, another meta-GGA found no magnetic order in half, and typically differed by a factor of two in the rest."}, "notes": ["Its molecules, chains or layers are only weakly bound to one another, so the modulus, and any slope per GPa, is rough.", "The values leave out spin–orbit coupling.", "The remaining notes are on the crystal's structure and ground state.", "The magnetic orders were compared without spin–orbit coupling, which is strong on Ta, and can change which is lowest.", "r²SCAN+rVV10 can give a metal moments that are too large, or that the real one lacks, and can choose the wrong order."], "caution": "The crystal's structure or ground state is in some doubt; see the notes after the results.", "values": {"log_moment_slope_with_log_volume": 0.47, "hydrostatic_bulk_modulus_GPa": 37.5}, "structure": {"cell": {"a": 18.92, "b": 3.425, "c": 10.226, "beta": 97.54}, "sites": [["Ta", "2a", 0, 0, 0], ["Ta", "2a", 0.1911, 0, 0.6187], ["Ta", "2a", 0.3942, 0, 0.2101], ["Ta", "2a", 0.7934, 0, 0.4131], ["Mo", "2a", 0.5932, 0, 0.8148], ["Se", "2a", 0.1328, 0, 0.9966], ["Se", "2a", 0.1907, 0, 0.3626], ["Se", "2a", 0.328, 0, 0.6012], ["Se", "2a", 0.3947, 0, 0.9584], ["Se", "2a", 0.5292, 0, 0.1934], ["Se", "2a", 0.5905, 0, 0.5633], ["Se", "2a", 0.7278, 0, 0.8028], ["Se", "2a", 0.7916, 0, 0.1583], ["Se", "2a", 0.9295, 0, 0.3979], ["Se", "2a", 0.9934, 0, 0.7527]], "relaxed_in": "r²SCAN+rVV10", "starting_structure": "a calculated one from the Alexandria database"}, "ground_state": {"method": "r²SCAN+rVV10", "program": "dft", "energy_above_hull_meV_per_atom": 0, "magnetic_order": "ferromagnetic", "kind_of_order_is_decided_in_this_method": false}, "notes_on_the_results": {"notes": ["With 2% less and more volume (steps of 0.02 in ln V), and the shape and atoms relaxed, in the same magnetic order, the pressure changes by +0.84 and −0.66 GPa, which is a bulk modulus of 37.5 GPa. Each 1% of volume changes a by 0.41%, b by 0.14% and c by 0.37%, and the angles too.", "The integral of the spin density's size, which is 0.14 μB per atom, changes by −1.00% when squeezed and by +0.88% when stretched, so d ln m/d ln V is 0.47. The net moment changes by −0.008 and +0.006 μB per formula unit.", "The remaining notes are on the crystal's structure and ground state.", "The magnetic order is undecided, since the lowest states are too close to rank with confidence."]}, "run_times": {"this_property": ["r²SCAN+rVV10 relaxation in a fixed cell, 9 runs (15 atoms, 320 k-points, spin-polarised): from 69 s (3 steps) to 5.6 min (5 steps) on 16 vCPUs, summing to 28 min."]}}